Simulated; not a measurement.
{"formula": "BaSO4", "space_group": "Pnma", "property": "the thermal expansion, the Grüneisen parameter, and the volume and bulk modulus when warm", "method": {"name": "quasi-harmonic phonons, starting from the crystal as relaxed in r²SCAN", "program": "The DFT code; the learned potential PET-OMAD; the learned potential PET-MAD; the learned potential PET-OMat", "settings": {"functional": "r2SCAN", "axes": false}, "run_in": "r²SCAN", "by_quantity": ["bulk modulus: r²SCAN, Reuss's bound at 300 K", "Grüneisen parameter: r²SCAN, quasi-harmonic to first order, at 300 K", "heat capacity: r²SCAN, quasi-harmonic to first order, at constant pressure, with the electrons' part, if any, at 300 K", "linear thermal expansion: r²SCAN, quasi-harmonic to first order, at 300 K; a mean over directions"], "in_general": "Phonons at a few wavevectors are calculated with the crystal pulled and pushed, after relaxing it in the chosen functional. Grüneisen's relation gives the expansion, at the volume of 0 K. Further anharmonicity and magnetic disorder are left out. For 50 simple crystals at 300 K, PBEsol and r²SCAN were typically 5–10% off measurement, and one time in ten a quarter off (Adachi, 2009; Corruccini and Gniewek, 1961; others). The DFT code gives the forces and stresses. Our own scripts take the compliance and the phonons by finite differences, and sum over the modes. Learned potentials, on structures that they relaxed, usually guide the choice of wavevectors and swelling.", "caveats": ["Learned potentials only chose its wavevectors and screened its stability.", "Here the full approximation takes each frequency as a straight line in the strain. In our test on seven cubic crystals, a fifth to a third of its rise over the first-order value came from that simplification.", "This first-order formula was chosen here over the full quasi-harmonic one because it matched measured expansions better, and this crystal may have been among those compared."]}, "caution": "Some of these results are doubtful; see the notes after them.", "values": {"mean_linear_thermal_expansion_at_300_K_by_r²SCAN_in_10⁻⁶/K": 20.1, "mean_linear_thermal_expansion_from_300_to_1000_K_by_r²SCAN_in_10⁻⁶/K": null, "mean_Grüneisen_parameter_at_300_K_by_r²SCAN": 1.76, "thermal_pressure_coefficient_at_300_K_by_r²SCAN_in_MPa/K": 3.39, "Reuss_bulk_modulus_at_300_K_by_r²SCAN_in_GPa": "52.7 (and 58.4 at 0 K without vibrations)", "heat_capacity_at_constant_pressure_at_300_K_by_r²SCAN_in_J/(K·mol_of_atoms)": 17.5, "volume_at_300_K_with_vibrations_by_r²SCAN_in_Å³_per_atom": "14.84 (and 14.52 without them)", "mean_linear_thermal_expansion_at_300_K_in_the_full_quasi-harmonic_approximation_by_r²SCAN_in_10⁻⁶/K": null, "share_of_the_positive_part_of_the_expansion_at_300_K_that_modes_with_a_negative_Grüneisen_parameter_cancel_by_r²SCAN_in_%": 0}, "structure": {"cell": {"a": 8.906, "b": 5.453, "c": 7.176}, "sites": [["Ba", "4c", 0.1846, 0.25, 0.1577], ["S", "4c", 0.0635, 0.25, 0.6906], ["O", "4c", 0.1852, 0.25, 0.5503], ["O", "4c", 0.4136, 0.25, 0.8942], ["O", "8d", 0.0807, 0.029, 0.8115]], "relaxed_in": "r²SCAN", "starting_structure": "a measured one from the Crystallography Open Database"}, "notes_on_the_results": {"notes": ["Thermal expansion, quasi-harmonic to first order, in the DFT code with r²SCAN. The phonons are frozen waves at one special wavevector, in a supercell of 48 atoms, with the crystal pulled and pushed by up to 0.8%. The wavevectors were chosen by the learned potentials PET-OMAD and PET-MAD, which give 22.3 and 20.7 × 10⁻⁶/K for the mean coefficient, on structures that the potentials relaxed and DFT didn't. In our tests on smaller cells such a set typically missed a denser one's mean coefficient by 1%, and one time in ten by 4%.", "At 300 K the mean linear coefficient is 20.1 × 10⁻⁶/K. The mean coefficient is 15.4 at 100 K, 19.0 at 200 K, 20.7 at 400 K, 21.0 at 500 K and 21.4 at 700 K. By 1000 K its mean length has changed by over 1.7%, beyond which this first-order theory isn't trusted. At face value, and if the crystal stays solid, it gives 21.6 at 1000 K, 21.7 at 1300 K and an average of 21.2 from 300 to 1000 K, which isn't counted as a result. The modes and the stiffness are kept as at 0 K, so a real crystal's coefficient usually rises further when hot.", "At 300 K the coefficient is the mean Grüneisen parameter, 1.76, times the heat capacity, 1.92 J/(K cm³), over three times the bulk modulus, 56.2 GPa by Reuss's bound, all at the volume that zero-point motion gives at 0 K. The first two multiply to the thermal pressure coefficient, by which the pressure rises at fixed volume: 3.39 MPa/K. The full quasi-harmonic approximation, which lets the crystal soften as it swells, gives 23.5 × 10⁻⁶/K, which differs by over 15%, and so isn't counted as a result. In our test on alkali halides it was, in PBEsol, 30 to 60% above measurement, and in r²SCAN 10 to 25%, while the first-order value was within 10% in both. Here the full approximation takes each frequency as a straight line in the strain. In our test on seven cubic crystals, a fifth to a third of its rise over the first-order value came from that simplification.", "The lowest third of the modes, at 96 cm⁻¹ on average and with 46% of their kinetic energy on Ba, have a Grüneisen parameter of 2.42, and add 13.3 × 10⁻⁶/K to the mean coefficient. For the middle third (337 cm⁻¹, 86% on O) those are 1.48 and 6.5, and for the highest (930 cm⁻¹, 71% on O) 0.21 and 0.3. In our test, a finer set of wavevectors typically moved such a parameter by under 0.1, but by up to 0.4, and a frequency by up to 6%. No mode at these wavevectors has a negative Grüneisen parameter.", "Zero-point motion changes the static crystal's volume by +0.83%, and warming to 300 K by a further +1.37%, which makes 14.84 Å³ per atom. That takes the bulk modulus from the static crystal's 58.4 GPa to 52.7. The heat capacity at 300 K is 16.9 J/(K·mol of atoms) at constant volume, and 17.5 at constant pressure.", "The calculated modes' frequencies follow, in cm⁻¹ at the volume of 0 K, with each one's Grüneisen parameter under an even pressure in brackets. At q = (0, 0, 1/2): 2 × 30 (2.43), 2 × 52 (1.25), 2 × 60 (4.11), 2 × 75 (4.16), 2 × 79 (1.88), 2 × 88 (1.36), 2 × 99 (2.57), 2 × 124 (2.78), 2 × 126 (1.81), 2 × 130 (1.84), 2 × 145 (2.79), 2 × 146 (2.08), 2 × 149 (2.71), 2 × 161 (2.25), 2 × 168 (1.66), 2 × 169 (2.83), 2 × 190 (2.08), 2 × 202 (2.16), 2 × 438 (0.26), 2 × 450 (0.37), 2 × 452 (0.33), 2 × 460 (0.37), 2 × 596 (0.10), 2 × 603 (0.15), 2 × 606 (0.11), 2 × 614 (0.18), 2 × 621 (0.21), 2 × 638 (0.26), 2 × 978 (0.26), 2 × 980 (0.25), 2 × 1056 (0.30), 2 × 1070 (0.31), 2 × 1104 (0.22), 2 × 1144 (0.20), 2 × 1160 (0.21), 2 × 1195 (0.18). Here q is in the reciprocal axes of the conventional cell.", "In DFT the crystal is stable at the wavevectors that were calculated, near the volume that zero-point motion gives it, and hasn't been tested elsewhere. It is stable throughout the zone in the learned potentials PET-OMAD, PET-MAD and PET-OMat, on structures that the potentials relaxed and DFT didn't. Left out are defects, melting and other changes of phase, and any anharmonicity beyond the modes' shift with strain."], "on_the_method": {"caveats": ["The wavevectors were chosen by the learned potentials PET-OMAD and PET-MAD, which give 22.3 and 20.7 × 10⁻⁶/K for the mean coefficient, on structures that the potentials relaxed and DFT didn't. In our tests on smaller cells such a set typically missed a denser one's mean coefficient by 1%, and one time in ten by 4%.", "The full quasi-harmonic approximation, which lets the crystal soften as it swells and here, as a simplification, takes each frequency as a straight line in the strain, gives 23.5 × 10⁻⁶/K, which differs by over 15%, and so isn't counted as a result. In our test on alkali halides it was, in PBEsol, 30 to 60% above measurement, and in r²SCAN 10 to 25%, while the first-order value was within 10% in both.", "For the middle third (337 cm⁻¹, 86% on O) those are 1.48 and 6.5, and for the highest (930 cm⁻¹, 71% on O) 0.21 and 0.3. In our test, a finer set of wavevectors typically moved such a parameter by under 0.1, but by up to 0.4, and a frequency by up to 6%."]}}, "run_times": {"this_calculation": ["The learned potential PET-OMAD, relaxation, and quasi-harmonic phonons in supercells (24-atom unit cell): 2.1 min on 4 vCPUs (Intel Xeon).", "The learned potential PET-MAD, relaxation, and quasi-harmonic phonons in supercells (24-atom unit cell): 3.0 min on 4 vCPUs (Intel Xeon).", "The learned potential PET-OMat, relaxation, and quasi-harmonic phonons in supercells (24-atom unit cell): 2.0 min on 4 vCPUs (Intel Xeon).", "r²SCAN single point, 32 runs (24 atoms, 72 k-points): 14 to 42 s each on 4 vCPUs, summing to 15 min.", "r²SCAN single point, 24 runs (48 atoms, 16 k-points): 16 to 37 s each on 16 vCPUs, summing to 9.1 min.", "Together these used 3.9 vCPU-hours."]}}